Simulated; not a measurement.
{"formula": "Cu2HgGeTeS3", "space_group": "Cm", "property": "Seebeck coefficient against doping and temperature", "of": {"carriers": "electrons"}, "method": {"name": "Boltzmann equation at a constant relaxation time, on r²SCAN's bands with spin–orbit coupling", "program": "The DFT code and BoltzTraP2 26.3.1", "known_error": "In our tests on 18 doped crystals with gaps under 1 eV in r²SCAN, it missed 76 measured coefficients by 24 μV/K in the median, and nine in ten by under 100."}, "notes": ["BoltzTraP2 interpolated the bands from 597 k-points that symmetry leaves distinct, and misses further points near the edges by about 2 meV.", "The undoped values hang on the gap, and the coefficient above all on the assumption that electrons and holes have the same relaxation time.", "Each mass is that of one parabolic band with as many electrons and the same conductivity or Seebeck coefficient. Those are of the electrons alone, and count the undoped crystal's own among them.", "The values without an axis are for grains of all orientations side by side. In so low a symmetry the axes are the conductivity's principal ones, which are found anew at each doping and temperature.", "While one sign of carrier conducts, the coefficient depends on how the relaxation time changes with energy, and not on its length. The second set of values has scattering in proportion to the density of states, which in doped crystals missed measurements by more, nearly always falling short, and sometimes had the wrong sign.", "Doping only moves the Fermi level in the static crystal's bands, which is crude at 10²¹ per cm³. Phonon drag and polarons are left out, and whether the crystal can be so doped or so heated isn't calculated.", "The remaining notes are on the crystal's structure and ground state.", "r²SCAN puts Cu's and Ag's filled d levels too high, so such a compound's gap is typically 0.6 to 1.1 eV too narrow, and can close."], "caution": "Some of these results are doubtful; see the notes after them.", "structure": {"cell": {"a": 8.054, "b": 8.013, "c": 6.686, "beta": 125.65}, "sites": [["Cu", "4b", 0, 0.223, 0], ["Hg", "2a", 0.4894, 0, 0.4715], ["Ge", "2a", 0.9614, 0, 0.4617], ["Te", "2a", 0.3535, 0, 0.764], ["S", "2a", 0.8818, 0, 0.7364], ["S", "4b", 0.3461, 0.2755, 0.2049]], "relaxed_in": "r²SCAN", "starting_structure": "a calculated one from the Open Quantum Materials Database"}, "values": {"net_doping_per_cm3": [1e+18, 1e+19, 1e+20, 1e+21], "seebeck_coefficient_microvolt_per_K": {"300 K": [-194, -99, -46, null], "600 K": [-151, -175, -90, null], "900 K": [-112, -143, -129, null]}, "seebeck_coefficient_with_scattering_by_density_of_states_microvolt_per_K": {"300 K": [-126, 5, -13, null], "600 K": [-120, -54, -20, null], "900 K": [-90, -76, -30, null]}, "seebeck_coefficient_by_axis_microvolt_per_K": {"best conducting": {"300 K": [-185, -87, -50, null], "600 K": [-106, -181, -98, null], "900 K": [-70, -120, -138, null]}, "second": {"300 K": [-199, -108, -45, null], "600 K": [-153, -165, -88, null], "900 K": [-130, -164, -128, null]}, "third": {"300 K": [-201, -103, -41, null], "600 K": [-204, -179, -82, null], "900 K": [-149, -151, -119, null]}}, "conductivity_over_relaxation_time_1e18_per_ohm_m_s": {"300 K": [0.26, 1.8, 11, null], "600 K": [0.7, 1.6, 10, null], "900 K": [2.3, 2.7, 9.7, null]}, "conductivity_over_relaxation_time_by_axis_1e18_per_ohm_m_s": {"best conducting": {"300 K": [0.3, 1.9, 13, null], "600 K": [0.77, 1.7, 12, null], "900 K": [2.7, 3.2, 12, null]}, "second": {"300 K": [0.24, 1.8, 11, null], "600 K": [0.72, 1.6, 10, null], "900 K": [2.1, 2.5, 9.4, null]}, "third": {"300 K": [0.23, 1.7, 8.9, null], "600 K": [0.62, 1.5, 8.5, null], "900 K": [2.0, 2.4, 8.0, null]}}, "undoped_seebeck_coefficient_microvolt_per_K": {"300 K": -229, "600 K": -132, "900 K": -107}, "undoped_seebeck_coefficient_with_scattering_by_density_of_states_microvolt_per_K": {"300 K": -294, "600 K": -130, "900 K": -92}, "undoped_seebeck_coefficient_by_axis_microvolt_per_K": {"best conducting": {"300 K": -248, "600 K": -74, "900 K": -63}, "second": {"300 K": -150, "600 K": -139, "900 K": -125}, "third": {"300 K": -299, "600 K": -198, "900 K": -148}}, "undoped_conductivity_over_relaxation_time_1e18_per_ohm_m_s": {"300 K": 0.038, "600 K": 0.64, "900 K": 2.2}, "undoped_conductivity_over_relaxation_time_by_axis_1e18_per_ohm_m_s": {"best conducting": {"300 K": 0.045, "600 K": 0.72, "900 K": 2.7}, "second": {"300 K": 0.039, "600 K": 0.65, "900 K": 2.1}, "third": {"300 K": 0.031, "600 K": 0.55, "900 K": 1.9}}, "undoped_carriers_of_each_sign_per_cm3": {"300 K": 1.2e+17, "600 K": 3.1e+18, "900 K": 1.5e+19}, "fermi_level_above_the_conduction_band_bottom_eV": {"300 K": [0.02, 0.13, 0.32, null], "600 K": [0.02, 0.09, 0.3, null], "900 K": [0.06, 0.09, 0.27, null]}, "conductivity_mass_in_electron_masses": {"300 K": [0.11, 0.16, 0.26, null], "600 K": [0.16, 0.19, 0.28, null], "900 K": [0.23, 0.23, 0.29, null]}, "seebeck_mass_in_electron_masses": {"300 K": [0.093, 0.17, 0.33, null], "600 K": [0.17, 0.21, 0.34, null], "900 K": [0.27, 0.28, 0.37, null]}, "highest_power_factor_over_relaxation_time_1e10_W_per_m_K2_s": {"300 K": 2.4, "600 K": 9.0, "900 K": 19}, "doping_at_that_power_factor_per_cm3": {"300 K": 4e+19, "600 K": 3e+20, "900 K": 4e+20}, "seebeck_coefficient_at_that_power_factor_microvolt_per_K": {"300 K": -68, "600 K": -58, "900 K": -83}, "with_a_coefficient_of_at_least_100_microvolt_per_K": {"highest_power_factor_over_relaxation_time_1e10_W_per_m_K2_s": {"300 K": 1.7, "600 K": 8.3, "900 K": 18}, "doping_at_that_power_factor_per_cm3": {"300 K": 9e+18, "600 K": 8e+19, "900 K": 2e+20}, "seebeck_coefficient_at_that_power_factor_microvolt_per_K": {"300 K": -100, "600 K": -100, "900 K": -101}}, "gap_of_these_bands_eV": 0.18}, "ground_state": {"method": "r²SCAN", "program": "dft", "energy_above_hull_meV_per_atom": 73, "magnetic_order": "none"}, "notes_on_the_results": {"notes": ["The undoped crystal's own electrons and holes change the coefficient by 10 μV/K or more up to 10¹⁹ per cm³ at 600 K and up to 10¹⁹ at 900 K, and the second set's often at heavier doping and lower temperature too. Those values hang on the gap, and on giving electrons and holes the same relaxation time. r²SCAN usually makes a gap too narrow. HSE06 gives these bands a gap of 0.80 eV.", "The bands have a gap of 0.18 eV, against a gap of 0.20 eV without spin–orbit coupling.", "Within 0.3 eV of their bottom, the conduction bands have minima at Γ (one valley) and at the zone-boundary point k = (0, 1, 0) (one valley, 0.13 eV higher). Here k is in the reciprocal axes of the conventional cell. Valleys with a barrier of under 15 meV between them count as one.", "A null Seebeck coefficient at one doping is where the Fermi level would lie over 0.5 eV beyond the gap, which wasn't calculated.", "The highest power factor is sought among the dopings of 10¹⁷ to 10²¹ per cm³ that give the coefficient the carriers' own sign, and leave the Fermi level within 0.5 eV of the gap. At 600 and 900 K it is still rising at one of those limits. At 300, 600 and 900 K its coefficient is under 100 μV/K in size, so the carriers' own conduction of heat would leave a poor thermoelectric."]}, "run_times": {"this_property": ["r²SCAN+SOC single point with band energies, 4 runs (8 atoms, 5×5×5 k-mesh): from 30 s (bands at 72 k-points) to 1.9 min (bands at 267 k-points) on 16 vCPUs, summing to 4.2 min.", "BoltzTraP2, band interpolation and Boltzmann transport (8 atoms, 12 bands, 597 irreducible k-points): 41 s on 4 vCPUs (AMD EPYC).", "BoltzTraP2, band interpolation and search for valleys (8 atoms, 12 bands, 597 irreducible k-points): 33 s on 4 vCPUs (AMD EPYC).", "Together these used 72 vCPU-minutes."]}}